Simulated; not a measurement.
{"formula": "Sr2PdSnO6", "space_group": "P2_1/c", "property": "refractive index and optical absorption", "method": {"name": "r²SCAN by independent particles, moved to HSE06's gap, without excitons, local fields, phonons or spin–orbit coupling", "program": "dft", "known_error": "In our tests on 54 crystals with direct gaps over 1.2 eV, it missed the refractive index measured below the gap by 3% on average, while Abbe numbers were about a quarter too high, and absorption near the edge was often only half the measured."}, "notes": ["The onsets share the error of HSE06's gap. We have no test on such crystals, and in our tests on nine compounds of Pd, Pt or Ir without moments, none an oxide, fluoride or chloride, HSE06 missed the measured gap by 0.3 eV on average, either way.", "Coordinates of k are in the reciprocal axes of the conventional cell.", "The remaining notes are on the crystal's structure and ground state.", "The gap of an oxide of Zn, Cd, In or tetravalent Sn in r²SCAN is often half the real one."], "caution": "Some of these results are doubtful; see the notes after them.", "values": {"refractive_index_at_long_wavelengths": 2.48, "electronic_permittivity": 6.16, "refractive_index_at_589_nm": 2.82, "refractive_index_at_589_nm_by_polarisation": {"along b": 2.8, "at 54° from a": 2.81, "at 19° from c": 2.84}, "birefringence_at_long_wavelengths": 0.026, "birefringence_at_589_nm": 0.036, "abbe_number": null, "onset_of_direct_absorption_at_1_per_μm_eV": 2.37, "onset_above_band_gap_eV": 0.37, "onset_of_direct_absorption_at_10_per_μm_eV": 2.68, "direct_absorption_at_589_nm_per_μm": 0.2, "efficiency_of_an_ideal_solar_cell_0.5_μm_thick_by_direct_absorption_percent": 14.6}, "structure": {"cell": {"a": 5.669, "b": 5.641, "c": 9.771, "beta": 125.28}, "sites": [["Sr", "4e", 0.2433, 0.0301, 0.7491], ["Pd", "2a", 0, 0, 0], ["Sn", "2d", 0.5, 0, 0.5], ["O", "4e", 0.1774, 0.2188, 0.4631], ["O", "4e", 0.2432, 0.715, 0.4626], ["O", "4e", 0.318, 0.0104, 0.2476]], "relaxed_in": "r²SCAN", "starting_structure": "a calculated one from the Alexandria database"}, "ground_state": {"method": "r²SCAN", "program": "dft", "energy_above_hull_meV_per_atom": 31, "magnetic_order": "none"}, "notes_on_the_results": {"notes": ["Every transition is moved up by 1.05 eV, which makes the least direct gap 2.00 eV, as in HSE06. That is also its band gap.", "The transition across r²SCAN's least direct gap, at the zone-boundary point k = (0.5, 0.5, −0.5), is forbidden or nearly so: its Kane energy 2|p|²/m is under 0.01 eV. The first transition at that point whose mean Kane energy is 1 eV or more lies 1.32 eV higher.", "Direct absorption that is under 1 per μm, but can still matter in a thick piece, begins at the least direct gap of 2.00 eV.", "The polarisations' onsets lie close together: their spread, from where one reaches 1 per μm to where all do, is 0.02 eV.", "Up to 9 eV, the mean ε₂, smoothed by 0.1 eV, has peaks of 9.9 at 3.8 eV and 4.8 at 5.4 eV.", "Light of 589 nm lies above the direct gap, so the index there is the real part of a complex one, which we haven't tested and which can change fast with the wavelength. The mean index rises by 0.4598 from 656 to 486 nm, for an Abbe number of 4.0, which doesn't count, since the crystal absorbs at or near those wavelengths.", "Sunlight (AM1.5G) offers 14.7 mA/cm² above the band gap of 2.00 eV, of which a film 500 nm thick on a mirror, with no reflection at its front, absorbs 9.4. With only the radiative loss of a perfect absorber with that gap, a film's efficiency would be 14.6%. That is as uncertain as the absorption near the edge.", "The shift exceeds the gap that it corrects, so the strength of the absorption near the edge is uncertain."]}, "run_times": {"this_property": ["HSE06 single point with band energies (20 atoms, 75 k-points, bands at 7 k-points): 53 s on 16 vCPUs (AMD EPYC).", "r²SCAN single point with independent-particle optics, 2 runs (20 atoms, 140 k-points): 15 s (1 k-point for the optics, 56 empty bands) and 4.1 min (87 empty bands, k·p interpolation between the k-points) on 16 vCPUs (AMD EPYC).", "Together these used 84 vCPU-minutes."]}}